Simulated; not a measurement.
{"formula": "Ca3AlN3", "space_group": "P2_1/c", "property": "Bader charges", "method": {"name": "r²SCAN, with Bader's analysis of the density", "program": "our DFT code", "known_error": "In our tests on over 100 crystals, our DFT code's and VASP's mean charges of an element differed by 0.01 e in the median, and by about 0.3 e at most, in perchlorates, where our DFT code's match a calculation with all the electrons."}, "notes": ["Sites are numbered by element in the order of the structure's list, and are given only where an element's atoms differ by 0.05 e or more.", "A Bader charge is not an oxidation state: in a salt it's usually smaller, and in an alloy it also counts how the atoms share the space.", "Our own script averages the atoms' charges, and gives any maximum of the density on a bond between two like atoms of a non-metal or metalloid to those atoms.", "The remaining notes are on the crystal's structure and ground state.", "The gap in r²SCAN is typically 20 to 30% too narrow, by our tests."], "values": {"mean_charges_e": {"Ca": 1.42, "Al": 2.42, "N": -2.23}, "charges_of_unlike_sites_e": {"N1": -2.29, "N2": -2.2, "N3": -2.18}, "mean_basin_volumes_Å3": {"Ca": 12.8, "Al": 4.0, "N": 19.8}}, "structure": {"cell": {"a": 6.854, "b": 6.099, "c": 9.761, "beta": 93.83}, "sites": [["Ca", "4e", 0.076, 0.1419, 0.1495], ["Ca", "4e", 0.3529, 0.7175, 0.8047], ["Ca", "4e", 0.3729, 0.2069, 0.9238], ["Al", "4e", 0.1601, 0.5904, 0.0601], ["N", "4e", 0.1033, 0.0389, 0.3823], ["N", "4e", 0.2585, 0.6242, 0.5288], ["N", "4e", 0.3397, 0.0685, 0.6762]], "relaxed_in": "r²SCAN", "starting_structure": "a calculated one from the Materials Project"}, "ground_state": {"method": "r²SCAN", "program": "our DFT code", "energy_above_hull_meV_per_atom": 0, "magnetic_order": "none"}, "run_times": {"this_property": ["Our DFT code, r²SCAN single point with Bader charges (28 atoms, 90 k-points): 19 s on 16 vCPUs (AMD EPYC)."]}}